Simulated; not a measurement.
{"formula": "KNa2NpO5", "space_group": "Immm", "property": "orbital make-up of the electronic states", "method": {"name": "r²SCAN, with Löwdin's projections of the states", "program": "our DFT code", "known_error": "In our tests on 61 crystals, our DFT code and VASP agreed within 0.05 eV on a centre and 1 point on a share nine times in ten, but another choice of orbitals often changes a share by 10 to 60% of itself, and typically moves a centre by 0.1 eV, or by 0.3 for an early metal's d and 0.7 for a metal's p."}, "notes": ["Our DFT code projects the states on free atoms' orbitals, made orthogonal by Löwdin's method, and our own script averages over energy, so counts and shares are approximate.", "A shell's centre is the mean energy of the middle 80% of its filled states, over all its element's atoms, and its marks are the means around their 10% and 90% points. Its count includes its share of the bonds, so a formally empty shell has one too.", "What a shell has below the lowest energy that is counted, as in the 2s bands of N, O and F, is left out, so its count can be short.", "Energies are from the valence-band top, and states are counted down to −12 eV, or −17 for K 3p. A shell may have gaps between its marks, so its centre is a mean and needn't be a level. Weight in a distant band can pull a mark far out, and the centre too.", "In reality the 5f states of Np are much changed by spin–orbit coupling and by correlation, which are left out, so their figures are only a rough guide.", "The shares of the highest filled and the lowest empty state are means over any states that are degenerate with them. Those within 0.3 eV can differ, since a flatter band nearby can outweigh that state.", "The rest of the states lies in shells that aren't named, such as most elements' outer s, or in no orbital, as between the atoms. Most metals' empty p shells aren't projected on, so their neighbours' counts and shares take in part of that weight.", "The d shell of Np is wide enough to take in part of the neighbours' states, so its weight in the filled states can be too high.", "The remaining notes are on the crystal's structure and ground state.", "Where empty 5f levels set the gap, that in r²SCAN can be far narrower than a hybrid functional's, and we haven't tested it against measurement.", "With spin–orbit coupling a gap in r²SCAN is usually too narrow, so it needn't be nearer the real one than the gap without."], "values": {"filled_shells": {"K 3p": {"electrons_per_atom": 6.0, "centre_eV": -12.33, "lower_mark_eV": -12.4, "upper_mark_eV": -12.3}, "Np 6d": {"electrons_per_atom": 1.8, "centre_eV": -3.34, "lower_mark_eV": -3.7, "upper_mark_eV": -2.5}, "Np 5f": {"electrons_per_atom": 3.6, "centre_eV": -2.05, "lower_mark_eV": -2.9, "upper_mark_eV": -0.4}, "O 2p": {"electrons_per_atom": 4.7, "centre_eV": -2.07, "lower_mark_eV": -3.6, "upper_mark_eV": -0.4}}, "shares_within_0.3_eV_of_the_valence_band_top_percent": {"O 2p": 78, "Np 5f": 13, "the rest": 9}, "shares_within_0.3_eV_of_the_conduction_band_bottom_percent": {"Np 5f": 100}, "shares_of_the_highest_filled_state_percent": {"O 2p": 73, "Np 5f": 16, "the rest": 10}, "shares_of_the_lowest_empty_state_percent": {"Np 5f": 100}}, "structure": {"cell": {"a": 4.331, "b": 5.94, "c": 10.871}, "sites": [["K", "2a", 0, 0, 0], ["Na", "4j", 0.5, 0, 0.2763], ["Np", "2c", 0.5, 0.5, 0], ["O", "2d", 0.5, 0, 0.5], ["O", "8l", 0, 0.2266, 0.3723]], "relaxed_in": "r²SCAN", "starting_structure": "a calculated one from the Alexandria database"}, "ground_state": {"method": "r²SCAN", "program": "our DFT code", "energy_above_hull_meV_per_atom": 39, "magnetic_order": "none"}, "notes_on_the_results": {"notes": ["The highest energy at which K 3p holds most of the states is −12.24 eV, and the next band begins 8.20 eV above that."]}, "run_times": {"this_property": ["Our DFT code, r²SCAN single point with density of states (9 atoms, 6×6×6 k-mesh, 14×14×14 k-mesh for the density of states): 14 s on 16 vCPUs (Intel Xeon)."]}}